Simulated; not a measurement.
{"formula": "MgHgSn2As4", "space_group": "I-4", "property": "surface energy and band edges", "of": {"face": "(0 0 1)", "terminations": ["2 As, with MgSn at 1.47 Å beneath it as cut", "HgSn, with 2 As at 1.51 Å beneath it as cut"]}, "method": {"name": "r²SCAN+rVV10 on a slab", "program": "dft"}, "notes": ["The cut breaks 5.4 Hg–As (2.65 Å) and 5.4 Sn–As (2.61 Å) bonds per nm², for the two new faces together.", "The slab's two sides differ, so its energy and stress are their means, and any pair of numbers is in the order of the terminations.", "The slab is bare and stoichiometric. A learned potential (PET-OMat) chose its cut.", "The values leave out spin–orbit coupling.", "The remaining notes are on the crystal's structure and ground state.", "The ground state's two gaps alone don't show whether spin–orbit coupling has inverted the bands."], "caution": "Some of these results are doubtful; see the notes after them.", "values": {"mean_surface_energy_J_per_m2": null, "ionisation_energy_eV": null, "electron_affinity_eV": null}, "structure": {"cell": {"a": 6.095, "c": 11.921}, "sites": [["Mg", "2a", 0, 0, 0], ["Hg", "2c", 0, 0.5, 0.25], ["Sn", "2b", 0, 0, 0.5], ["Sn", "2d", 0, 0.5, 0.75], ["As", "8g", 0.2467, 0.2518, 0.8766]], "relaxed_in": "r²SCAN+rVV10", "starting_structure": "a calculated one from the Open Quantum Materials Database", "slab": {"atoms": 64, "thickness_A": 23.8, "surface_cell": {"a": 6.1, "b": 12.19, "gamma": 90.0}}}, "ground_state": {"method": "r²SCAN+rVV10", "program": "dft", "energy_above_hull_meV_per_atom": 13, "magnetic_order": "none"}, "notes_on_the_results": {"notes": ["As cut, the slab seems to have an electric field inside, from a polar cut or from charge that passes between its sides, and it wasn't relaxed. Another termination of this face needn't have one. Such a field tilts a slab's levels, and makes its energy depend on its thickness. So its figures are unreliable, and none is given as a value.", "The remaining notes are on the crystal's structure and ground state.", "In r²SCAN+rVV10, a gap as narrow as this crystal's is often half the real one, or less."], "on_the_method": {"known_error": "None applies, since it gives no value."}}, "run_times": {"this_property": ["The learned potential PET-OMat, first guess at the structure, which DFT may not use (8 atoms): 10 s on 4 vCPUs (AMD EPYC).", "The learned potential PET-OMat, screening and relaxations of candidate slabs, 4 runs (at most 128 atoms): from 28 s (1 face) to 4.3 min (14 faces) on 16 vCPUs, summing to 7.5 min.", "r²SCAN+rVV10 single point, 23 runs: from 20 s (24 atoms, 9 k-points, cell with vacuum) to 6.3 min (64 atoms, 40 k-points, cell with vacuum) on 16 vCPUs (AMD EPYC), summing to 41 min.", "r²SCAN+rVV10 single point, 3 runs: from 16 s (8 atoms, 128 k-points) to 49 s (24 atoms, 16 k-points, cell with vacuum) on 4 vCPUs, summing to 97 s.", "r²SCAN+rVV10 relaxation in a fixed cell, 6 runs (cell with vacuum): from 71 s (40 atoms, 9 k-points, 6 steps) to 7.3 min (64 atoms, 20 k-points, 7 steps) on 16 vCPUs (AMD EPYC), summing to 19 min.", "r²SCAN+rVV10 relaxation in a fixed cell (24 atoms, 9 k-points, cell with vacuum, 5 steps): 5 s on one H100 GPU.", "HSE06 single point (8 atoms, 75 k-points): 11 s on 16 vCPUs (AMD EPYC).", "HSE06 single point with band energies (8 atoms, 75 k-points, bands at 3 k-points): 36 s on 16 vCPUs (AMD EPYC).", "r²SCAN+rVV10 single point with band energies (8 atoms, 75 k-points, bands at 1 k-point): 12 s on 4 vCPUs (AMD EPYC).", "r²SCAN+rVV10 single point with band energies, 2 runs (cell with vacuum): 96 s (40 atoms, 16 k-points, bands at 20 k-points) and 5.6 min (64 atoms, 15 k-points, bands at 17 k-points) on 16 vCPUs (AMD EPYC).", "HSE06 single point, 2 runs (48 atoms, 6 k-points, cell with vacuum): 40 to 43 min each on 32 vCPUs (AMD EPYC).", "HSE06 single point (24 atoms, 9 k-points, cell with vacuum): 11 min on 16 vCPUs (AMD EPYC).", "Together these used 67 vCPU-hours and 5 s of an H100.", "These runs were for 5 cuts of its faces together."]}}